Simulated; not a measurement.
{"material": "amorphous Al₀.₆Sc₀.₄O₁.₂₉N₀.₁₄ on monolayer WS₂", "family": "amorphous insulators on monolayer channels", "design": {"channel": "WS2", "host": "Al", "guest": "Sc", "share": 0.4, "nitrogen": 0.1}, "what": "one periodic stack of amorphous Al₀.₆Sc₀.₄O₁.₂₉N₀.₁₄ and monolayer WS₂, with two interfaces", "formula": "Al33Sc22W12H8N9O73S24", "method": "A stack is periodic, with one perfect trigonal prismatic sheet of 12 formula units between the two faces of a film of the insulator. The film was melted and quenched alone by the learned potential PET-MAD, with every mass set to 25 u, and four hydrogens on each face, which extra anions balance (two H₂O in an oxide). Restraints kept it within 21 Å, the anions apart, and each hydrogen on an anion near its face. That potential, with D3's dispersion, laid the sheet on the film and set the stack's height. Then r²SCAN+rVV10 relaxed its atoms for up to about eight steps at Γ, and r²SCAN at one other k-point lined up the sheet and the film's middle by the potentials at their atoms. The insulator's edges are medians over 6 cells of the glass alone, which PET-MAD quenched and r²SCAN relaxed. They are from PBE0 with 1/ε∞ of exact exchange, in one snapshot of PET-MAD's zero-point and 300 K vibrations. The sheet is cut from the 2H crystal, as r²SCAN+rVV10 relaxes that. Its edges are the free sheet's in HSE06, each moved as spin–orbit coupling moves r²SCAN's. The code is our DFT code, but for the crystal, the spin–orbit shifts and the glass's ε∞, which are VASP's.", "check_against_measurements": {"summary": "This method failed its check, against 20 barriers for holes by photoemission on MoS₂ and WS₂ of one or more layers. A change of insulator was 1.31 eV off (root mean square), where 0.5 was allowed and predicting no change gives 1.28. The values were 1.0 eV off, and the worst, one each of TiO₂ and ZnO, 2.5 eV. Three changes of channel on silica were 0.95 eV off, against 0.57. Six conduction edges by internal photoemission were from 0.4 eV too low to 1.4 eV too high. These figures are from before hydrogen was tethered to the anions in the melt. The channel's gap, which the barrier for electrons subtracts, is unchecked, as are the density, the permittivity and the bonds.", "properties": {}}, "caveats": ["The barriers rest on the dipoles of the film's faces, which the potential and the assumed amount of hydrogen set, and the standard errors leave that out. The potential feels no long-range field, and nothing keeps a film unpolarised. So a stack's barriers are for the film's middle, between faces whose own can differ by 2 eV. An insulator that is grown on a sheet may meet it quite differently, and its screening of the sheet's gap isn't included.", "A stack has a gap if r²SCAN gives it over 0.3 eV at its one k-point. The others are averaged in, and the mean is unsound if they are the majority.", "By our own rule, a cell is partly crystallised if its cations' strongest Bragg peak is over half a perfect crystal's. Glassy ones have 0.15 to 0.4 of it, and some lie between.", "The hybrid's gaps of these glasses can miss those of real films by about 2 eV either way. Silica's is 9.9 eV against a measured 8.9 (Afanas'ev and Stesmans, 2000).", "The quick quench leaves defects in some films, such as molecules of water, or silicon with under four anions."], "against_photoemission": "This very pair wasn't compared. In the check's Al₂O₃ on monolayer WS₂, the barrier for holes is 0.32 eV above one group's measured value. Nitrogen moves the valence edge, and this design may miss by another amount.", "this_stack": {"electron_barrier_ev": 2.4, "hole_barrier_ev": 1.436, "r2scan_gap_at_one_k_point_ev": 1.607}, "mean_of_all_stacks": {"electron_barrier_ev": 2.027, "hole_barrier_ev": 1.811, "percent_with_a_gap": 100.0}, "partly_crystallised": false, "strongest_bragg_peak_of_the_cations": 0.154, "closest_pair_across_without_hydrogen": {"atoms": "S–O", "angstrom": 2.95}, "hydrogens_on_no_anion": 0, "oxygens_with_two_or_more_hydrogens": 0, "quench_ps": 14.1, "structure_from_learned_potential": {"lattice_angstrom": [[10.97, 0.0, 0.0], [-5.485, 9.5, 0.0], [0.0, 0.0, 24.717]], "sites_fractional": [["W", 0.1601, 0.6867, 0.0636], ["S", 0.83, 0.3542, 0.0004], ["S", 0.8266, 0.3522, 0.1273], ["W", 0.3286, 0.023, 0.0617], ["S", 0.9947, 0.686, 0.0002], ["S", 0.996, 0.688, 0.1272], ["W", 0.1616, 0.1867, 0.0639], ["S", 0.8276, 0.8524, 0.0004], ["S", 0.829, 0.8535, 0.1269], ["W", 0.3292, 0.52, 0.0651], ["S", 0.9958, 0.1877, 0.0007], ["S", 0.9949, 0.1857, 0.1275], ["W", 0.498, 0.8543, 0.0628], ["S", 0.1611, 0.5189, 0.0034], ["S", 0.1618, 0.5219, 0.1279], ["W", 0.4952, 0.3532, 0.0638], ["S", 0.1605, 0.021, 0.9995], ["S", 0.1632, 0.0201, 0.1263], ["W", 0.6622, 0.6868, 0.064], ["S", 0.3286, 0.3546, 0.0011], ["S", 0.329, 0.3527, 0.1276], ["W", 0.8289, 0.0201, 0.0636], ["S", 0.4945, 0.6854, 0.0015], ["S", 0.4964, 0.6887, 0.1272], ["W", 0.6622, 0.1866, 0.0631], ["S", 0.3285, 0.8521, 0.9996], ["S", 0.3308, 0.8576, 0.1225], ["W", 0.8292, 0.5199, 0.0642], ["S", 0.4969, 0.1892, 0.9993], ["S", 0.495, 0.1861, 0.1261], ["W", 0.9955, 0.8536, 0.0634], ["S", 0.6626, 0.52, 0.0012], ["S", 0.6617, 0.5198, 0.1271], ["W", 0.9937, 0.3518, 0.0649], ["S", 0.6631, 0.02, 0.9996], ["S", 0.6619, 0.0204, 0.1266], ["Sc", 0.8642, 0.1611, 0.7939], ["Al", 0.6726, 0.3697, 0.5232], ["Al", 0.5711, 0.3963, 0.3888], ["O", 0.313, 0.9528, 0.4164], ["Sc", 0.9784, 0.9456, 0.4243], ["Al", 0.6894, 0.6734, 0.4482], ["O", 0.2558, 0.1937, 0.5814], ["O", 0.5569, 0.9988, 0.303], ["O", 0.4239, 0.6734, 0.6842], ["N", 0.6729, 0.2099, 0.5131], ["O", 0.952, 0.9075, 0.751], ["Sc", 0.681, 0.9433, 0.3439], ["O", 0.3108, 0.0498, 0.5244], ["Al", 0.6226, 0.2411, 0.8287], ["O", 0.7039, 0.2765, 0.2739], ["O", 0.1894, 0.2058, 0.7407], ["N", 0.8082, 0.3135, 0.8091], ["O", 0.1669, 0.8211, 0.7246], ["Al", 0.274, 0.0442, 0.6031], ["Sc", 0.8518, 0.3741, 0.7264], ["O", 0.3208, 0.3276, 0.4912], ["O", 0.9744, 0.5626, 0.295], ["Sc", 0.7877, 0.5808, 0.612], ["O", 0.1731, 0.5721, 0.5804], ["Al", 0.5188, 0.3017, 0.7178], ["O", 0.7788, 0.6837, 0.293], ["Sc", 0.5838, 0.0277, 0.5575], ["O", 0.3401, 0.7466, 0.7892], ["Al", 0.1881, 0.802, 0.3812], ["O", 0.5796, 0.4132, 0.5702], ["O", 0.5323, 0.2147, 0.3725], ["Al", 0.2795, 0.5581, 0.6351], ["O", 0.7592, 0.8551, 0.4635], ["Sc", 0.8919, 0.2435, 0.5064], ["Al", 0.454, 0.445, 0.532], ["Al", 0.3259, 0.924, 0.4844], ["O", 0.6659, 0.0728, 0.6406], ["O", 0.6445, 0.8163, 0.864], ["O", 0.0393, 0.1846, 0.8355], ["O", 0.5431, 0.7352, 0.3135], ["Al", 0.5999, 0.6138, 0.3125], ["O", 0.2834, 0.7898, 0.2346], ["Sc", 0.0685, 0.4387, 0.4036], ["O", 0.5283, 0.4553, 0.6899], ["O", 0.5398, 0.8061, 0.4074], ["O", 0.9516, 0.3183, 0.3397], ["O", 0.5628, 0.6132, 0.5015], ["O", 0.8908, 0.0135, 0.3699], ["O", 0.1722, 0.7626, 0.5066], ["Sc", 0.5343, 0.8954, 0.8244], ["Al", 0.9818, 0.4834, 0.5947], ["Sc", 0.8546, 0.9321, 0.5473], ["O", 0.2354, 0.4639, 0.266], ["Al", 0.6374, 0.9315, 0.4581], ["O", 0.3041, 0.3112, 0.8429], ["Sc", 0.6949, 0.2527, 0.428], ["O", 0.8532, 0.5002, 0.5469], ["O", 0.159, 0.4401, 0.7838], ["O", 0.6482, 0.2543, 0.7078], ["O", 0.5634, 0.8316, 0.5931], ["O", 0.177, 0.6233, 0.681], ["O", 0.0713, 0.2961, 0.4528], ["Sc", 0.5116, 0.4554, 0.8361], ["Sc", 0.2768, 0.0972, 0.3663], ["O", 0.7521, 0.7348, 0.5836], ["Sc", 0.9727, 0.6153, 0.4775], ["O", 0.5673, 0.613, 0.7803], ["Al", 0.1978, 0.7488, 0.5771], ["Sc", 0.9029, 0.665, 0.3562], ["Sc", 0.1674, 0.6064, 0.2774], ["Sc", 0.7539, 0.8006, 0.7943], ["Sc", 0.877, 0.5244, 0.8326], ["O", 0.9465, 0.5756, 0.7533], ["O", 0.3357, 0.9127, 0.6016], ["Al", 0.1765, 0.3648, 0.8481], ["Al", 0.2149, 0.1395, 0.5085], ["O", 0.7123, 0.9694, 0.7828], ["Sc", 0.3551, 0.3411, 0.6353], ["Sc", 0.0455, 0.8018, 0.7948], ["Al", 0.5515, 0.1595, 0.3068], ["O", 0.835, 0.0742, 0.2796], ["O", 0.0344, 0.6893, 0.6083], ["O", 0.885, 0.4693, 0.6536], ["Al", 0.3063, 0.3916, 0.3227], ["O", 0.1109, 0.9669, 0.6446], ["O", 0.479, 0.9104, 0.4947], ["N", 0.2374, 0.5275, 0.8818], ["O", 0.3809, 0.324, 0.3825], ["Al", 0.5697, 0.6852, 0.5698], ["O", 0.0808, 0.6596, 0.8432], ["Al", 0.2433, 0.322, 0.4271], ["Al", 0.3753, 0.9, 0.2906], ["O", 0.6227, 0.404, 0.4592], ["Al", 0.8663, 0.1688, 0.6421], ["Al", 0.1224, 0.323, 0.7255], ["O", 0.523, 0.3004, 0.7884], ["Al", 0.5317, 0.0915, 0.677], ["O", 0.766, 0.4382, 0.3679], ["Al", 0.4036, 0.6838, 0.3661], ["O", 0.8857, 0.0261, 0.6221], ["O", 0.2159, 0.3922, 0.6664], ["O", 0.0648, 0.6313, 0.4061], ["O", 0.7039, 0.0797, 0.4129], ["N", 0.4124, 0.5246, 0.592], ["O", 0.1773, 0.1238, 0.4321], ["Al", 0.1778, 0.1541, 0.81], ["O", 0.9057, 0.402, 0.4583], ["Al", 0.3035, 0.7658, 0.7204], ["N", 0.3944, 0.1486, 0.6713], ["O", 0.5424, 0.0662, 0.8457], ["Al", 0.9756, 0.1637, 0.3274], ["O", 0.0313, 0.0057, 0.5119], ["O", 0.5141, 0.5543, 0.9016], ["N", 0.0686, 0.8702, 0.3642], ["Sc", 0.8988, 0.8818, 0.672], ["Al", 0.0209, 0.6584, 0.6848], ["Al", 0.5737, 0.8601, 0.6642], ["O", 0.6353, 0.5892, 0.383], ["O", 0.9333, 0.299, 0.5873], ["O", 0.363, 0.0558, 0.295], ["O", 0.6829, 0.7974, 0.6957], ["Al", 0.2008, 0.605, 0.8237], ["O", 0.6555, 0.3922, 0.8753], ["O", 0.1922, 0.0058, 0.8055], ["Al", 0.8426, 0.3899, 0.3133], ["N", 0.2878, 0.7489, 0.3361], ["O", 0.867, 0.689, 0.6783], ["O", 0.8462, 0.6956, 0.8281], ["O", 0.4693, 0.9201, 0.7038], ["O", 0.8665, 0.6995, 0.4444], ["Sc", 0.2019, 0.0273, 0.7155], ["N", 0.9307, 0.2369, 0.7125], ["O", 0.7555, 0.0326, 0.5207], ["N", 0.277, 0.4924, 0.3811], ["Al", 0.544, 0.6191, 0.7106], ["O", 0.4721, 0.4522, 0.2914], ["O", 0.1554, 0.2165, 0.3254], ["H", 0.282, 0.4645, 0.2328], ["H", 0.8168, 0.7156, 0.2576], ["H", 0.8008, 0.1242, 0.2581], ["H", 0.2928, 0.8193, 0.1968], ["H", 0.6519, 0.3918, 0.9144], ["H", 0.4224, 0.5494, 0.9035], ["H", 0.604, 0.7283, 0.8855], ["H", 0.2201, 0.5496, 0.9196]]}, "structure_after_r2scan": {"lattice_angstrom": [[10.97, 0.0, 0.0], [-5.485, 9.5, 0.0], [0.0, 0.0, 24.717]], "sites_fractional": [["W", 0.1645, 0.7578, 0.0676], ["S", 0.832, 0.4245, 0.0043], ["S", 0.8307, 0.4226, 0.1315], ["W", 0.3318, 0.0929, 0.0664], ["S", 0.9979, 0.7569, 0.0042], ["S", 0.9989, 0.7582, 0.1316], ["W", 0.1645, 0.2572, 0.068], ["S", 0.8317, 0.9237, 0.0039], ["S", 0.8316, 0.9236, 0.131], ["W", 0.3321, 0.5906, 0.0679], ["S", 0.9984, 0.2572, 0.0041], ["S", 0.9975, 0.2563, 0.1316], ["W", 0.4994, 0.9238, 0.0667], ["S", 0.1643, 0.5909, 0.0054], ["S", 0.1636, 0.589, 0.1312], ["W", 0.4995, 0.4248, 0.0677], ["S", 0.1638, 0.0913, 0.0036], ["S", 0.1656, 0.0907, 0.1309], ["W", 0.6652, 0.7569, 0.0674], ["S", 0.3316, 0.4234, 0.0048], ["S", 0.3324, 0.4239, 0.1313], ["W", 0.8316, 0.0903, 0.0675], ["S", 0.498, 0.7558, 0.0036], ["S", 0.4991, 0.758, 0.131], ["W", 0.6647, 0.2568, 0.0675], ["S", 0.3313, 0.9239, 0.0034], ["S", 0.3339, 0.9285, 0.1286], ["W", 0.8321, 0.5909, 0.0683], ["S", 0.4995, 0.2594, 0.0035], ["S", 0.4983, 0.2572, 0.1309], ["W", 0.9984, 0.924, 0.0675], ["S", 0.6668, 0.5907, 0.0043], ["S", 0.6653, 0.5912, 0.1316], ["W", 0.9973, 0.4226, 0.0679], ["S", 0.6658, 0.0909, 0.0035], ["S", 0.6645, 0.0899, 0.1309], ["Sc", 0.8612, 0.1418, 0.793], ["Al", 0.6733, 0.3511, 0.5226], ["Al", 0.5722, 0.3776, 0.3882], ["O", 0.3151, 0.9338, 0.4151], ["Sc", 0.9797, 0.9274, 0.4233], ["Al", 0.6889, 0.6557, 0.447], ["O", 0.2551, 0.1754, 0.5803], ["O", 0.5615, 0.9834, 0.3025], ["O", 0.4205, 0.6559, 0.6835], ["N", 0.6749, 0.1915, 0.512], ["O", 0.9493, 0.8893, 0.7503], ["Sc", 0.683, 0.9255, 0.344], ["O", 0.3123, 0.0321, 0.5232], ["Al", 0.6211, 0.2246, 0.8264], ["O", 0.7064, 0.26, 0.272], ["O", 0.1891, 0.1892, 0.7404], ["N", 0.8081, 0.2969, 0.8085], ["O", 0.1648, 0.8028, 0.7242], ["Al", 0.274, 0.0267, 0.6028], ["Sc", 0.8521, 0.3574, 0.7255], ["O", 0.3238, 0.3091, 0.4897], ["O", 0.9774, 0.5458, 0.2924], ["Sc", 0.7907, 0.5654, 0.6105], ["O", 0.1709, 0.5546, 0.5796], ["Al", 0.5182, 0.2851, 0.7165], ["O", 0.7801, 0.6706, 0.2927], ["Sc", 0.5836, 0.0099, 0.557], ["O", 0.3343, 0.7243, 0.7891], ["Al", 0.1906, 0.7841, 0.3799], ["O", 0.5802, 0.3947, 0.5692], ["O", 0.5369, 0.1982, 0.3713], ["Al", 0.2779, 0.5405, 0.6338], ["O", 0.7601, 0.8376, 0.4621], ["Sc", 0.893, 0.2236, 0.5051], ["Al", 0.4545, 0.4266, 0.5315], ["Al", 0.3261, 0.9055, 0.4834], ["O", 0.664, 0.0537, 0.6404], ["O", 0.6392, 0.8007, 0.8613], ["O", 0.0358, 0.1638, 0.8353], ["O", 0.5441, 0.7182, 0.3125], ["Al", 0.6, 0.5962, 0.3116], ["O", 0.2938, 0.7773, 0.2318], ["Sc", 0.0703, 0.4201, 0.4026], ["O", 0.5239, 0.4368, 0.6892], ["O", 0.5397, 0.7883, 0.4067], ["O", 0.9524, 0.3007, 0.3382], ["O", 0.5647, 0.5952, 0.5011], ["O", 0.8924, 0.9953, 0.3682], ["O", 0.17, 0.745, 0.5053], ["Sc", 0.5304, 0.8794, 0.8201], ["Al", 0.9803, 0.4635, 0.5936], ["Sc", 0.8545, 0.9133, 0.5463], ["O", 0.2395, 0.4513, 0.2644], ["Al", 0.6373, 0.913, 0.4578], ["O", 0.3013, 0.2954, 0.8425], ["Sc", 0.6977, 0.2353, 0.427], ["O", 0.8543, 0.4816, 0.5452], ["O", 0.1554, 0.4213, 0.784], ["O", 0.6473, 0.2364, 0.7076], ["O", 0.5616, 0.8128, 0.5928], ["O", 0.173, 0.6044, 0.6803], ["O", 0.0729, 0.2758, 0.451], ["Sc", 0.5089, 0.4385, 0.8362], ["Sc", 0.2761, 0.0779, 0.3642], ["O", 0.7515, 0.7174, 0.5831], ["Sc", 0.971, 0.5947, 0.4752], ["O", 0.5629, 0.5936, 0.7796], ["Al", 0.1942, 0.7311, 0.576], ["Sc", 0.9061, 0.6483, 0.3539], ["Sc", 0.1701, 0.5919, 0.2747], ["Sc", 0.7496, 0.7822, 0.7927], ["Sc", 0.8731, 0.5081, 0.8312], ["O", 0.9428, 0.5588, 0.7525], ["O", 0.3324, 0.8933, 0.6013], ["Al", 0.1699, 0.3441, 0.848], ["Al", 0.2161, 0.1212, 0.5073], ["O", 0.7097, 0.952, 0.7794], ["Sc", 0.3511, 0.3222, 0.6348], ["Sc", 0.0422, 0.7847, 0.7941], ["Al", 0.5548, 0.1433, 0.3055], ["O", 0.8363, 0.057, 0.2779], ["O", 0.0312, 0.6726, 0.6072], ["O", 0.8843, 0.4511, 0.6524], ["Al", 0.307, 0.3738, 0.3213], ["O", 0.1103, 0.9503, 0.6445], ["O", 0.4786, 0.891, 0.4943], ["N", 0.2207, 0.502, 0.8839], ["O", 0.3819, 0.3037, 0.3805], ["Al", 0.5686, 0.6672, 0.5692], ["O", 0.0758, 0.6426, 0.8431], ["Al", 0.246, 0.3042, 0.4258], ["Al", 0.3811, 0.8839, 0.2897], ["O", 0.6271, 0.3858, 0.458], ["Al", 0.8651, 0.1501, 0.6413], ["Al", 0.1212, 0.3059, 0.7251], ["O", 0.5223, 0.286, 0.7872], ["Al", 0.531, 0.0733, 0.6774], ["O", 0.77, 0.4233, 0.3659], ["Al", 0.4045, 0.6654, 0.3651], ["O", 0.8834, 0.0073, 0.6209], ["O", 0.2134, 0.3753, 0.6657], ["O", 0.0672, 0.6134, 0.4044], ["O", 0.7072, 0.062, 0.4128], ["N", 0.4107, 0.5055, 0.5911], ["O", 0.1788, 0.1044, 0.4306], ["Al", 0.1763, 0.1367, 0.8097], ["O", 0.9073, 0.383, 0.4566], ["Al", 0.3004, 0.7453, 0.7199], ["N", 0.3942, 0.1308, 0.6703], ["O", 0.5391, 0.0495, 0.8429], ["Al", 0.9761, 0.146, 0.3258], ["O", 0.032, 0.9875, 0.5105], ["O", 0.5057, 0.5408, 0.9011], ["N", 0.0721, 0.8532, 0.3621], ["Sc", 0.8977, 0.8643, 0.6713], ["Al", 0.0197, 0.6415, 0.6839], ["Al", 0.5718, 0.842, 0.6639], ["O", 0.6314, 0.5684, 0.3821], ["O", 0.9324, 0.2796, 0.5863], ["O", 0.3666, 0.0385, 0.2932], ["O", 0.6798, 0.7771, 0.695], ["Al", 0.1939, 0.5847, 0.8243], ["O", 0.6525, 0.374, 0.8741], ["O", 0.1907, 0.9885, 0.8048], ["Al", 0.8452, 0.3735, 0.3115], ["N", 0.2898, 0.7312, 0.3342], ["O", 0.8658, 0.6709, 0.6775], ["O", 0.8418, 0.6782, 0.8271], ["O", 0.4679, 0.9018, 0.7047], ["O", 0.8667, 0.6821, 0.4415], ["Sc", 0.2013, 0.0097, 0.7153], ["N", 0.929, 0.2177, 0.7119], ["O", 0.7551, 0.0139, 0.5202], ["N", 0.2793, 0.4742, 0.3803], ["Al", 0.5395, 0.5999, 0.7099], ["O", 0.4719, 0.4359, 0.2889], ["O", 0.1558, 0.1994, 0.3231], ["H", 0.2988, 0.461, 0.2338], ["H", 0.8232, 0.7266, 0.2611], ["H", 0.7979, 0.1064, 0.2583], ["H", 0.2829, 0.8201, 0.1994], ["H", 0.6501, 0.3698, 0.9131], ["H", 0.4124, 0.5326, 0.9028], ["H", 0.5948, 0.7127, 0.8829], ["H", 0.1987, 0.5237, 0.9209]]}, "definitions": "The barrier for holes is the channel's valence edge less the insulator's, and that for electrons is the insulator's conduction edge less the channel's. By our own rule, the glass's valence edge passes over one filled level for every 20 anions, which in oxides usually puts it 0.2 to 0.7 eV under the highest, and with nitrogen can put it further. Its conduction edge passes over up to as many empty levels that are spread over fewer than ten atoms.", "run_times": ["r²SCAN and HSE06 on the channel in our DFT code, 2 runs (3 to 12 atoms): 22 to 28 s each on 16 vCPUs (AMD EPYC, Intel Xeon).", "melt, quench and vibrations of the glass with PET-MAD, 6 runs (119 atoms): 2,508 to 2,598 s each on 4 vCPUs (AMD EPYC).", "r²SCAN relaxation of the glass in our DFT code, 6 runs (119 atoms): 114 to 399 s each on 16 vCPUs (AMD EPYC).", "levels of the glass in our DFT code, once with HSE06 and twice with dielectric-dependent PBE0, 6 runs (119 atoms): 229 to 362 s each on 16 vCPUs (AMD EPYC).", "melt and quench of the film with PET-MAD, 16 runs (145 atoms): 1,000 to 2,717 s each on 4 vCPUs (AMD EPYC, Intel Xeon).", "relaxation of the sheet on the film with PET-MAD and D3, 16 runs (181 atoms): 473 to 828 s each on 4 vCPUs (AMD EPYC).", "r²SCAN+rVV10 relaxation of the stack in our DFT code, 16 runs (181 atoms): 80 to 136 s each on 16 vCPUs (AMD EPYC, Intel Xeon)."]}